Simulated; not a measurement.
{"formula": "Zn4SeS3", "space_group": "P-43m", "property": "Seebeck coefficient against doping and temperature", "of": {"carriers": "electrons"}, "method": {"name": "Boltzmann equation at a constant relaxation time, on HSE06's bands with spin–orbit coupling, as our own script fitted them to its levels and r²SCAN's", "program": "The DFT code and BoltzTraP2 26.3.1"}, "notes": ["BoltzTraP2 interpolated the bands from 88 k-points that symmetry leaves distinct, and misses further points near the edges by about 1 meV.", "Each mass is that of one parabolic band with as many electrons and the same conductivity or Seebeck coefficient.", "While one sign of carrier conducts, the coefficient depends on how the relaxation time changes with energy, and not on its length. The second set of values has scattering in proportion to the density of states, which in doped crystals missed measurements by more, nearly always falling short, and sometimes had the wrong sign.", "The highest power factor is sought among the dopings of 10¹⁷ to 10²¹ per cm³ that give the coefficient the carriers' own sign, and leave the Fermi level within 0.5 eV of the gap.", "Doping only moves the Fermi level in the static crystal's bands, which is crude at 10²¹ per cm³. Phonon drag and polarons are left out, and whether the crystal can be so doped or so heated isn't calculated.", "The remaining notes are on the crystal's structure and ground state.", "The gap in r²SCAN is typically 20 to 30% too narrow, by our tests."], "caution": "Some of these results are doubtful; see the notes after them.", "values": {"net_doping_per_cm3": [1e+18, 1e+19, 1e+20, 1e+21], "seebeck_coefficient_microvolt_per_K": {"300 K": [-283, -113, -30, null], "600 K": [-373, -186, -59, null], "900 K": [-428, -236, -86, null]}, "seebeck_coefficient_with_scattering_by_density_of_states_microvolt_per_K": {"300 K": [-234, -77, -12, null], "600 K": [-320, -139, -26, null], "900 K": [-372, -182, -42, null]}, "conductivity_over_relaxation_time_1e18_per_ohm_m_s": {"300 K": [0.14, 1.4, 11, null], "600 K": [0.13, 1.3, 11, null], "900 K": [0.13, 1.2, 11, null]}, "fermi_level_above_the_conduction_band_bottom_eV": {"300 K": [-0.02, 0.08, 0.35, null], "600 K": [-0.09, 0.05, 0.35, null], "900 K": [-0.19, 0.01, 0.33, null]}, "conductivity_mass_in_electron_masses": {"300 K": [0.2, 0.21, 0.26, null], "600 K": [0.21, 0.22, 0.26, null], "900 K": [0.22, 0.23, 0.27, null]}, "seebeck_mass_in_electron_masses": {"300 K": [0.19, 0.19, 0.21, null], "600 K": [0.2, 0.2, 0.21, null], "900 K": [0.2, 0.2, 0.22, null]}, "highest_power_factor_over_relaxation_time_1e10_W_per_m_K2_s": {"300 K": 1.8, "600 K": 4.8, "900 K": 8.6}, "doping_at_that_power_factor_per_cm3": {"300 K": 8e+18, "600 K": 2e+19, "900 K": 4e+19}, "seebeck_coefficient_at_that_power_factor_microvolt_per_K": {"300 K": -130, "600 K": -136, "900 K": -136}, "gap_of_these_bands_eV": 2.97}, "structure": {"cell": {"a": 5.459}, "sites": [["Zn", "4e", 0.2563, 0.2563, 0.2563], ["Se", "1a", 0, 0, 0], ["S", "3c", 0, 0.5, 0.5]], "relaxed_in": "r²SCAN", "starting_structure": "an ordered model of a disordered alloy, made by putting other elements into a structure from the Materials Project or the Crystallography Open Database and relaxing it with the learned potential PET-OMat"}, "ground_state": {"method": "r²SCAN", "program": "dft", "energy_above_hull_meV_per_atom": 8, "magnetic_order": "none"}, "notes_on_the_results": {"notes": ["The bands are r²SCAN's, corrected by a fit to HSE06's own levels at 44 k-points. Near the edges the fit misses a point that is left out of it by about 1 meV, on average.", "The bands have a gap of 2.97 eV, against a gap of 2.35 eV in r²SCAN with spin–orbit coupling.", "Within 0.3 eV of their bottom, the conduction bands have minima at Γ (one valley).", "A null Seebeck coefficient at one doping is where the Fermi level would lie over 0.5 eV beyond the gap, which wasn't calculated."], "on_the_method": {"known_error": "In our only tests with gaps over 1 eV in r²SCAN, on three oxides and TiCoSb, whose gaps reach 2.2 eV, it fell short of all 14 measured coefficients, typically by a third."}}, "run_times": {"this_property": ["r²SCAN+SOC single point with band energies, 3 runs (8 atoms, 54 k-points): from 14 s (bands at 2 k-points) to 23 s (bands at 19 k-points) on 4 vCPUs (Intel Xeon), summing to 51 s.", "r²SCAN+SOC single point with band energies, 2 runs (8 atoms, 54 k-points): 12 s (bands at 53 k-points) and 14 s (bands at 44 k-points) on 16 vCPUs (AMD EPYC).", "Gaussian-process model of a hybrid's correction to the bands, 3 runs: 1 s each on 4 vCPUs (AMD EPYC), summing to 3 s.", "HSE06+SOC single point with band energies, 2 runs (8 atoms, 32 k-points, light settings): 1.7 min (bands at 17 k-points) and 2.7 min (bands at 21 k-points) on 16 vCPUs (AMD EPYC).", "BoltzTraP2, band interpolation and Boltzmann transport (8 atoms, 18 bands, 88 irreducible k-points): 9 s on 4 vCPUs (AMD EPYC).", "BoltzTraP2, band interpolation and search for valleys (8 atoms, 18 bands, 88 irreducible k-points): 7 s on 4 vCPUs (AMD EPYC).", "Together these used 83 vCPU-minutes."]}}